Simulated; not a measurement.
{"formula": "Ni7In3", "space_group": "C2/m", "property": "magnetic ground state among collinear orders", "method": {"name": "r²SCAN", "program": "dft", "known_error": "On metals of V to Ni other than oxides and halides in our tests, it told rightly whether a magnet has a net moment or is an antiferromagnet in 82 of 96, made strong magnets' net moments 14% too large on average, and gave moments to 13 of 22 that have no magnetic order. Its competing phases and elements may have used any of our builds. Put on one zero, their energies agreed within 0.13 meV per atom in nine of ten, but about one magnetic run in fifty ended in another state."}, "notes": ["The moments are spins alone, and a site's is that within a sphere whose radius is about 0.4 of its atom's shortest bond.", "A label such as Ni1 counts that element's sites, in the structure's order.", "Plain r²SCAN's moments in the antiferromagnetic metals that we tested were about right where the measured ones are large, but 1 to 2 μB too high where those are about 2 μB or less. Plain r²SCAN also gives moments, small or large, to many metals that have no magnetic order."], "caution": "Some of these results are doubtful; see the notes after them.", "values": {"magnetic_order": "antiferromagnetic", "kind_of_order_is_decided_in_this_method": false, "net_moment_μB_per_formula_unit": 0.0, "site_moments_μB": {"Ni1": [0.22, -0.22], "Ni2": [0.12, -0.12], "Ni4": [0.3, -0.3]}, "list_of_orders": [{"order": "the ground state's order (spins opposed in none of the Ni4–Ni4 pairs at 3.66 Å and all at 3.73 Å)", "energy_meV_per_magnetic_atom": -3.7}, {"order": "no moments", "energy_meV_per_magnetic_atom": 0}]}, "structure": {"cell": {"a": 13.531, "b": 3.822, "c": 5.276, "beta": 105.69}, "sites": [["Ni", "2a", 0, 0, 0], ["Ni", "4i", 0.2003, 0, 0.6059], ["Ni", "4i", 0.4027, 0, 0.1878], ["Ni", "4i", 0.4007, 0, 0.6864], ["In", "2c", 0, 0, 0.5], ["In", "4i", 0.1942, 0, 0.1218]], "relaxed_in": "r²SCAN", "starting_structure": "a guess, made by putting other elements into a structure that a learned potential had relaxed, and scaling its cell"}, "ground_state": {"method": "r²SCAN", "program": "dft", "energy_above_hull_meV_per_atom": 96}, "notes_on_the_results": {"notes": ["By their coarse meshes of k-points, the list's energies can be several meV off.", "Another structure of this formula, one from the Materials Project in space group P-1, lies 39 meV per atom below the crystal.", "The magnetic order is undecided, since the lowest states are too close to rank with confidence. The values are for one of them. Spins are parallel out to 3.66 Å, and opposed in all of the Ni4–Ni4 pairs at 3.74 Å and in none of the Ni1–Ni1 pairs at 3.82 Å. Only some starts reach its moments, and DFT often gives such a metal moments that the real one lacks, so this one's may not be real.", "This is the lowest state found from 14 collinear starts. The list's distances and energies, per magnetic atom, are from rougher runs with fewer k-points, on the structure relaxed from parallel spins. With the two compared states relaxed and with the full k-points, this state lies 3.5 meV per magnetic atom below the state without moments. The atoms that count as magnetic here are 3/7 of the Ni."]}}